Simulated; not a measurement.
{"formula": "BaNi2N4", "space_group": "Cmmm", "property": "Bader charges", "method": {"name": "r²SCAN, with Bader's analysis of the density", "program": "our DFT code", "known_error": "In our tests on over 100 crystals, our DFT code's and VASP's mean charges of an element differed by 0.01 e in the median, and by about 0.3 e at most, in perchlorates, where our DFT code's match a calculation with all the electrons."}, "notes": ["A Bader charge is not an oxidation state: in a salt it's usually smaller, and in an alloy it also counts how the atoms share the space.", "Our own script averages the atoms' charges, and gives any maximum of the density on a bond between two like atoms of a non-metal or metalloid to those atoms.", "Electrons between the atoms, as in an electride, count as an atom's unless the density has a maximum there."], "structure": {"cell": {"a": 4.853, "b": 9.332, "c": 4.602}, "sites": [["Ba", "2a", 0, 0, 0], ["Ni", "4j", 0, 0.3077, 0.5], ["N", "8n", 0, 0.332, 0.1289]], "relaxed_in": "r²SCAN", "starting_structure": "a calculated one from the Alexandria database"}, "values": {"mean_charges_e": {"Ba": 1.49, "Ni": 0.34, "N": -0.54}, "mean_basin_volumes_Å3": {"Ba": 26.0, "Ni": 17.1, "N": 11.0}}, "ground_state": {"method": "r²SCAN", "program": "our DFT code", "energy_above_hull_meV_per_atom": 25, "magnetic_order": "none"}, "run_times": {"this_property": ["Our DFT code, r²SCAN single point with Bader charges (7 atoms, 900 k-points): 21 s on 4 vCPUs (AMD EPYC)."]}}